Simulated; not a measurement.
{"formula": "Tl2CeS3", "space_group": "C2/m", "property": "effective masses", "method": {"name": "r²SCAN+rVV10 without spin–orbit coupling or phonons, as the bare bands' conductivity masses, averaged over each edge's carriers at 300 K", "program": "The DFT code and BoltzTraP2 26.3.1"}, "notes": ["A carrier's mass is the harmonic mean over directions.", "The distance to the next band is the least at one k-point, among the states within 0.1 eV of the edge.", "A density-of-states mass gives the effective density of states at 300 K, and can lie under the conductivity mass where a band isn't parabolic.", "Spin–orbit coupling on its heavy atoms can change the masses markedly.", "Values are capped at 50 mₑ. A heavier mass is only rough, and the interpolation's noise can make it far too light.", "Coordinates of k are in the reciprocal axes of the conventional cell.", "The remaining notes are on the crystal's structure and ground state.", "r²SCAN leaves the 4f electron of trivalent Ce at the Fermi level, which can make an insulator a metal. A partly filled 4f shell has several states in r²SCAN, and a calculation can end in one that is up to 0.1 eV per atom above the lowest.", "Without spin–orbit coupling, a narrow gap in r²SCAN+rVV10 of a compound of Sb, Te, Hg or Tl can be too wide as well as too narrow."], "caution": "Some of these results are doubtful; see the notes after them.", "structure": {"cell": {"a": 7.326, "b": 12.382, "c": 7.62, "beta": 107.42}, "sites": [["Tl", "2a", 0, 0, 0], ["Tl", "2d", 0, 0.5, 0.5], ["Tl", "4g", 0, 0.3487, 0], ["Ce", "4h", 0, 0.1692, 0.5], ["S", "4i", 0.191, 0, 0.6973], ["S", "8j", 0.2371, 0.1892, 0.2817]], "relaxed_in": "r²SCAN+rVV10", "starting_structure": "a calculated one from the Alexandria database"}, "values": {"electron_mass_mₑ": 38, "electron_masses_by_direction_mₑ": {"along a": 24, "along b": 28, "normal to the ab plane": "over 50"}, "electron_density_of_states_mass_mₑ": 19, "effective_density_of_conduction_states_at_300_K_per_cm3": 2.1e+21, "conduction_bottom_at": "Γ", "distance_to_the_next_conduction_band_eV": 0.0, "hole_mass_mₑ": 0.77, "hole_masses_by_direction_mₑ": {"at 7° from [10−1]": 0.44, "along b": 1.1, "at 5° from [101]": 1.3}, "hole_density_of_states_mass_mₑ": 1.2, "effective_density_of_valence_states_at_300_K_per_cm3": 3.4e+19, "valence_top_at": "near k = (0, 0.51, 0)", "distance_to_the_next_valence_band_eV": 0.53}, "ground_state": {"method": "r²SCAN+rVV10", "program": "dft", "energy_above_hull_meV_per_atom": 25, "magnetic_order": "none"}, "notes_on_the_results": {"notes": ["Electrons, whose edge lies at Γ: 24.5 mₑ along a, 28.1 along b and 550 normal to the ab plane, with a harmonic mean of 38.4. Their density-of-states mass, with all bands and valleys, is 19.3 mₑ. At the edge's own wavevector, the next band lies 0.07 eV higher. Among the states within 0.1 eV of the edge, that vertical distance falls to zero.", "HSE06 puts the conduction bottom at zone-boundary point k = (0, 0, 0.5), so the electrons' masses may differ from these.", "The gap of these bands, 0.54 eV, is well under HSE06's with spin–orbit coupling, 1.04, so their edges may be other states than the real ones, or have other shapes.", "The conduction band may be cerium's 4f, which r²SCAN misplaces.", "The remaining notes are on the crystal's structure and ground state.", "Its Ce comes out tetravalent, with no moment, which is doubtful in a compound without N, O, F or Cl: in our tests Ce was trivalent in all 30 such compounds that had a gap and a measured structure, though most of their formulas ask for that. So the real crystal, if it exists, may have moments on Ce, and then a narrower gap or none, whatever the method's usual error."], "on_the_method": {"known_error": "We have no test on bands as narrow as its electrons', whose masses depend strongly on the functional, and whose real carriers often hop as small polarons."}}, "run_times": {"this_property": ["r²SCAN+rVV10 single point with band energies, 5 runs (12 atoms, 84 k-points): from 10 s (bands at 283 k-points) to 32 s (bands at 320 k-points) on 16 vCPUs, summing to 1.8 min.", "BoltzTraP2, band interpolation and Boltzmann transport (12 atoms, 15 bands, 558 irreducible k-points): 11 s on 4 vCPUs (Intel Xeon).", "Together these used 29 vCPU-minutes."]}}